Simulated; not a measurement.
{"formula": "InTe", "space_group": "Fm-3m", "property": "relaxed structure and ground state", "method": {"name": "BLYP", "program": "dft", "in_general": "The crystal is relaxed with density functional theory in a plane-wave PAW code, using BLYP, a GGA functional, with spin. DFT starts from a learned potential's guess (PET-MAD or PET-OMat) where that lies near the starting structure, and from the starting structure too where the guess goes far. A few collinear magnetic orders are tried wherever a moment survives, and the relaxation keeps the starting symmetry unless such an order lowers it. All this is at 0 K, for perfectly ordered crystals, without zero-point energy, spin–orbit coupling, a Hubbard U or long-range dispersion forces."}, "structure": {"cell": {"a": 6.495}, "sites": [["In", "4a", 0, 0, 0], ["Te", "4b", 0.5, 0.5, 0.5]], "relaxed_in": "BLYP", "starting_structure": "a measured one from the Crystallography Open Database", "before_relaxation": {"space_group": "Fm-3m", "cell": {"a": 6.16}, "sites": [["In", "4a", 0, 0, 0], ["Te", "4b", 0.5, 0.5, 0.5]]}}, "values": {"volume_Å3_per_atom": 34.25, "density_g_per_cm3": 5.88, "formation_energy_eV_per_atom": -0.311, "band_gap_eV": 0.0, "magnetic_order": "none"}, "measured": ["Measured at an unlisted temperature: a = 6.160 Å (Science 147, 1569, 1965; COD 1539306). That crystal was made under high pressure. The relaxed volume is 17.2% larger."], "notes_on_the_results": {"notes": ["Relaxed InTe: space group Fm-3m, 2 atoms in the primitive cell, 34.25 Å³ per atom, 5.88 g/cm³", "Neighbours: In has 6 Te at 3.25 Å [InTe₆ octahedron]. Te has 6 In at 3.25 Å.", "Formation energy: −0.311 eV per atom, from tetragonal In (space group I4/mmm) and trigonal Te (space group P3_121).", "Magnetism: no moments survive from a start with parallel spins. The first, coarse run had moments, which died in the relaxation.", "Band gap (BLYP): none, so it is a metal. The density of states at the Fermi level, averaged over about 0.1 eV, is 0.61 per eV per atom."]}, "run_times": {"this_calculation": ["BLYP single point, 3 runs (2 atoms): from 3 s (5×5×5 k-mesh, spin-polarised) to 4 s (9×9×9 k-mesh, spin-polarised, light settings) on 4 vCPUs (AMD EPYC), summing to 10 s.", "BLYP relaxation, 3 runs (2 atoms): from 6 s to 8 s (both of those: 12×12×12 k-mesh, spin-polarised, 5 steps) on 4 vCPUs, summing to 20 s.", "BLYP single point with band energies (2 atoms, 9×9×9 k-mesh, bands at 108 k-points): 6 s on 4 vCPUs (AMD EPYC).", "Together these used 2.4 vCPU-minutes."]}}